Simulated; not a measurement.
{"material": "amorphous SiO₂/largely crystalline HfO₂ with an oxide layer of Li, at 3.6×10¹⁴ cations/cm²", "family": "thinner and thicker dipole layers between amorphous silica and largely crystalline hafnia", "design": {"dopant": "Li", "codopant": null, "share": 50, "cations": 4}, "added_cations_1e14_per_cm2": {"Li": 3.63}, "method": "Learned potentials made this structure. NEP89 quenched the two films, and PET-MAD relaxed them, and then, with every mass set to 25 u, melted the middle of the stack at 5000 K, held it at 3200 K for 4.5 ps, cooled it to 1400 K in 9 ps and then to 100 K, and relaxed it. r²SCAN at 500 eV (PAW, Γ point, dipole correction) then relaxed it for up to 12 steps, towards 0.12 eV/Å. Atoms tagged 0 stayed where the potentials put them, and those tagged 2 moved as one body. The undoped stacks' and crystalline oxides' values were calculated beforehand in the DFT code, with the same PAW files. A threshold shift is the vacuum step of a blank, which is the same stack with a layer of HfO₂, less this stack's. The blank's layer has as many cations as this one. What HSE06 adds to the blank is taken from a blank with eight. No cell was tested for whether bonds still join the silica to the hafnia.", "check_against_measurements": "At this dose the method failed its check. With La, Al and Y, mean shifts from the blank were 0.165 V off, where predicting no shift gives 0.166, though the three came out in the measured order. From the stack with no layer, which wasn't the check's zero, they were 0.05 V off. The measured values were interpolated or scaled from other doses, and the other elements and quantities are unchecked at this one. No measured shift was compared for Li.", "limits": "There is no silicon channel, gate metal or fixed charge, and the layer was put at the interface by hand. The potentials have no explicit long-range electrostatics. PET-MAD's energies favour large dipoles more than r²SCAN's do, so it probably exaggerates differences between layers. The slab's free faces can set its gap. The melt's height is fixed by an assumed volume for each oxide, which the added thickness mostly repeats.", "note": "This is one small glass. Its step scatters from glass to glass by 0.6 to 1.2 V, depending on the layer, so only the mean of many is a prediction. A state's shares are as the DFT code divides it among the atoms, and another division would give other shares.", "zero_of_the_shifts": "The blank only adds HfO₂ to HfO₂, which should shift nothing, yet its vacuum step lies 0.21 ± 0.05 V from that of the stack with no layer, for an unknown cause. So the zero of these shifts is unsure by about that much, and those from the blank were mostly more negative than the measured ones.", "threshold_shift_of_all_cells_V": {"mean": -0.721, "standard_error": 0.085, "cells": 127, "mean_from_the_stack_with_no_layer": -0.509}, "r2SCAN": {"vacuum_step_hafnia_less_silica_eV": -1.104, "slab_gap_eV": 4.365, "highest_filled_state_shares": {"Si": 0.0, "O": 0.95, "Hf": 0.05, "Li": 0.0}, "lowest_empty_state_shares": {"Si": 0.0, "O": 0.42, "Hf": 0.57, "Li": 0.01}, "threshold_shift_V": 0.092, "largest_force_left_eV_per_angstrom": 0.191, "dopants": {"Li": {"effective_coordination_number": 3.03, "oxygen_bond_angstrom": 1.983, "share_of_its_oxygens_on_Si": 0.71, "share_of_its_oxygens_on_Hf": 0.64}}, "Si_O_Si_bridges": 44, "oxygens_on_one_Si": 9, "O_O_bonds": 0}, "structure_from_the_learned_potentials": {"cell_angstrom": [10.5, 10.5, 27.0], "elements": "Si O Si Si Si O O O O Si O O Si O O O O O Si O O Si O O Si Si O Si O Si O O O O Si O O Si O Si O O O Si Si O Si Si Si O Si O O O Si O O O O O O O O Si O O O O O Si O O Hf O Hf O O O O O O Hf O O O Hf Hf O Hf O O Hf Hf Hf O O Hf O Hf O O Hf Hf Hf O Hf O O O Hf O O Hf Hf Hf O O O O O O Hf O O Hf O O O O O O O O O O Hf O O Hf Hf O O O O Li Li O Li O Li", "tags": "000010011100010000011100110110011101101110000110110000111001101111001000221212122212212122222111211121122122221122122121122111222221111112111111111111", "positions_angstrom": [[8.664, 9.329, 6.363], [10.185, 8.838, 6.302], [7.684, 6.596, 6.216], [7.259, 2.282, 8.642], [9.156, 7.979, 11.352], [2.057, 10.131, 6.284], [5.978, 1.662, 7.848], [2.187, 6.006, 11.577], [4.685, 6.474, 12.584], [2.807, 2.404, 9.186], [9.453, 3.037, 5.369], [3.985, 9.291, 7.759], [4.941, 5.082, 6.389], [10.058, 0.043, 9.139], [10.035, 4.465, 7.618], [1.264, 8.725, 8.348], [8.048, 9.364, 7.883], [1.68, 3.224, 8.415], [7.469, 8.053, 8.682], [5.488, 9.262, 12.908], [3.618, 7.369, 9.741], [1.155, 1.35, 11.431], [6.226, 5.941, 5.873], [8.746, 0.332, 5.752], [5.2, 4.383, 9.324], [3.677, 6.6, 11.231], [8.416, 2.32, 7.526], [9.106, 0.62, 10.355], [4.2, 3.136, 9.374], [5.539, 1.998, 6.302], [4.389, 0.881, 6.032], [0.331, 8.614, 14.262], [8.661, 7.537, 15.528], [7.77, 1.368, 9.86], [3.386, 0.126, 7.073], [2.229, 2.241, 10.674], [0.446, 4.862, 10.051], [2.026, 5.938, 6.236], [0.037, 8.258, 10.513], [4.332, 9.582, 11.738], [6.717, 3.718, 9.271], [6.88, 1.986, 5.379], [7.811, 8.13, 5.614], [4.512, 8.522, 9.06], [0.859, 4.606, 8.532], [0.58, 4.314, 12.717], [0.48, 3.02, 13.698], [1.22, 8.806, 6.726], [0.624, 5.47, 11.54], [4.877, 5.366, 10.567], [9.922, 4.499, 5.989], [8.8, 5.603, 5.594], [1.813, 5.718, 7.837], [5.887, 7.891, 8.542], [9.212, 8.542, 14.34], [1.246, 3.426, 15.129], [8.738, 9.894, 11.328], [4.932, 5.23, 7.992], [3.539, 5.602, 5.771], [1.435, 10.29, 10.902], [10.101, 1.702, 11.07], [0.9, 5.006, 5.473], [4.89, 9.594, 10.233], [0.648, 9.459, 9.658], [7.905, 7.722, 10.253], [8.532, 8.136, 12.911], [4.967, 3.49, 6.078], [1.839, 7.519, 5.983], [9.84, 6.428, 11.803], [8.409, 1.913, 5.955], [7.998, 6.759, 7.83], [3.024, 1.074, 8.317], [6.216, 5.3, 20.105], [7.328, 3.55, 19.815], [4.821, 0.349, 17.556], [10.049, 0.048, 19.617], [9.474, 2.544, 14.019], [7.659, 1.801, 21.629], [8.795, 5.275, 17.534], [4.85, 1.797, 21.581], [10.048, 3.543, 19.613], [3.552, 0.047, 21.204], [0.699, 6.735, 16.351], [2.08, 0.046, 19.812], [7.33, 0.052, 19.815], [1.687, 8.744, 15.893], [0.964, 1.797, 20.094], [2.321, 4.954, 17.746], [0.966, 8.797, 20.097], [2.408, 8.798, 21.626], [2.407, 1.8, 21.62], [8.804, 3.547, 21.202], [0.966, 5.296, 20.095], [7.682, 3.58, 17.526], [2.801, 7.048, 15.11], [8.581, 8.967, 17.583], [6.217, 8.801, 20.103], [5.817, 0.011, 15.766], [9.587, 7.115, 17.433], [8.364, 9.928, 14.807], [4.8, 0.05, 19.621], [4.371, 7.782, 14.067], [2.09, 5.268, 15.833], [8.803, 0.05, 21.204], [7.661, 5.298, 21.631], [2.068, 1.495, 16.318], [10.102, 1.798, 21.573], [4.85, 5.299, 21.58], [2.078, 7.047, 19.813], [6.214, 1.8, 20.104], [5.913, 9.098, 17.919], [6.041, 4.837, 17.849], [3.553, 7.046, 21.205], [3.55, 3.547, 21.204], [9.921, 0.153, 17.527], [10.047, 7.046, 19.613], [4.85, 8.797, 21.576], [5.837, 7.474, 15.375], [2.407, 5.297, 21.626], [0.803, 1.629, 17.961], [6.138, 1.924, 18.02], [8.806, 7.048, 21.205], [7.66, 8.804, 21.63], [8.614, 1.602, 16.895], [4.112, 3.984, 17.719], [2.994, 10.175, 16.899], [4.799, 7.048, 19.62], [10.102, 5.295, 21.57], [4.799, 3.548, 19.621], [2.079, 3.549, 19.808], [10.102, 8.793, 21.573], [3.531, 1.816, 14.985], [0.669, 8.822, 17.803], [3.295, 8.324, 11.997], [3.224, 9.45, 14.463], [6.993, 8.88, 16.244], [3.526, 2.099, 17.624], [7.328, 7.051, 19.82], [7.92, 1.748, 14.893], [4.679, 0.633, 14.027], [1.246, 1.713, 13.02], [0.628, 0.116, 15.858], [6.517, 1.34, 13.565], [4.028, 4.697, 15.849], [7.346, 9.966, 12.696], [5.856, 5.477, 15.906], [7.162, 3.434, 15.652], [6.3, 6.079, 11.608], [3.793, 0.507, 12.211], [1.75, 9.179, 12.838]]}, "structure_after_r2SCAN": {"cell_angstrom": [10.5, 10.5, 27.0], "elements": "Si O Si Si Si O O O O Si O O Si O O O O O Si O O Si O O Si Si O Si O Si O O O O Si O O Si O Si O O O Si Si O Si Si Si O Si O O O Si O O O O O O O O Si O O O O O Si O O Hf O Hf O O O O O O Hf O O O Hf Hf O Hf O O Hf Hf Hf O O Hf O Hf O O Hf Hf Hf O Hf O O O Hf O O Hf Hf Hf O O O O O O Hf O O Hf O O O O O O O O O O Hf O O Hf Hf O O O O Li Li O Li O Li", "tags": "000010011100010000011100110110011101101110000110110000111001101111001000221212122212212122222111211121122122221122122121122111222221111112111111111111", "positions_angstrom": [[8.664, 9.329, 6.363], [10.185, 8.838, 6.302], [7.684, 6.596, 6.216], [7.259, 2.282, 8.642], [9.177, 7.958, 11.341], [2.057, 10.131, 6.284], [5.978, 1.662, 7.848], [2.141, 6.068, 11.548], [4.546, 6.386, 12.641], [2.82, 2.412, 9.167], [9.453, 3.037, 5.369], [3.985, 9.291, 7.759], [4.941, 5.082, 6.389], [10.051, 0.025, 9.141], [10.035, 4.465, 7.618], [1.264, 8.725, 8.348], [8.048, 9.364, 7.883], [1.68, 3.224, 8.415], [7.469, 8.053, 8.682], [5.515, 9.347, 12.869], [3.641, 7.351, 9.741], [1.227, 1.367, 11.402], [6.226, 5.941, 5.873], [8.746, 0.332, 5.752], [5.197, 4.373, 9.31], [3.665, 6.589, 11.224], [8.416, 2.32, 7.526], [9.139, 0.658, 10.365], [4.234, 3.103, 9.301], [5.539, 1.998, 6.302], [4.389, 0.881, 6.032], [0.349, 8.611, 14.137], [8.704, 7.561, 15.425], [7.799, 1.407, 9.873], [3.386, 0.126, 7.073], [2.291, 2.297, 10.676], [0.44, 4.841, 10.049], [2.026, 5.938, 6.236], [0.136, 8.329, 10.656], [4.336, 9.651, 11.726], [6.715, 3.72, 9.274], [6.88, 1.986, 5.379], [7.811, 8.13, 5.614], [4.512, 8.522, 9.06], [0.859, 4.606, 8.532], [0.616, 4.318, 12.71], [0.537, 3.004, 13.668], [1.22, 8.806, 6.726], [0.616, 5.462, 11.526], [4.781, 5.266, 10.602], [9.922, 4.499, 5.989], [8.8, 5.603, 5.594], [1.813, 5.718, 7.837], [5.887, 7.891, 8.542], [9.232, 8.585, 14.259], [1.365, 3.358, 15.066], [8.779, 9.97, 11.364], [4.932, 5.23, 7.992], [3.539, 5.602, 5.771], [1.527, 10.334, 10.821], [10.181, 1.734, 11.025], [0.9, 5.006, 5.473], [4.861, 9.624, 10.209], [0.667, 9.477, 9.656], [8.005, 7.798, 10.197], [8.524, 8.149, 12.862], [4.967, 3.49, 6.078], [1.839, 7.519, 5.983], [9.836, 6.417, 11.773], [8.409, 1.913, 5.955], [7.998, 6.759, 7.83], [3.024, 1.074, 8.317], [6.047, 5.347, 19.92], [7.159, 3.597, 19.629], [4.677, 0.348, 17.362], [9.88, 0.095, 19.432], [9.532, 2.546, 13.995], [7.49, 1.848, 21.443], [8.865, 5.309, 17.388], [4.681, 1.845, 21.395], [9.879, 3.59, 19.428], [3.383, 0.094, 21.018], [0.811, 6.685, 16.335], [1.911, 0.094, 19.626], [7.161, 0.099, 19.63], [1.715, 8.755, 15.783], [0.796, 1.844, 19.909], [2.615, 4.688, 17.507], [0.797, 8.844, 19.911], [2.239, 8.845, 21.441], [2.238, 1.847, 21.435], [8.635, 3.594, 21.016], [0.797, 5.343, 19.91], [7.778, 3.672, 17.438], [2.893, 7.117, 15.109], [8.507, 8.978, 17.495], [6.048, 8.849, 19.918], [5.854, -0.015, 15.624], [9.624, 7.153, 17.265], [8.412, 9.972, 14.751], [4.631, 0.097, 19.435], [4.394, 7.851, 14.011], [2.28, 5.239, 15.733], [8.634, 0.097, 21.018], [7.492, 5.346, 21.446], [1.985, 1.523, 16.346], [9.933, 1.845, 21.388], [4.682, 5.346, 21.394], [1.909, 7.094, 19.628], [6.045, 1.848, 19.919], [5.791, 9.107, 17.76], [6.082, 4.844, 17.68], [3.384, 7.094, 21.02], [3.381, 3.594, 21.018], [9.815, 0.136, 17.342], [9.878, 7.093, 19.428], [4.681, 8.844, 21.391], [5.89, 7.463, 15.254], [2.238, 5.344, 21.44], [0.608, 1.69, 17.798], [5.904, 2.05, 17.761], [8.637, 7.095, 21.019], [7.491, 8.851, 21.445], [8.5, 1.624, 16.827], [4.397, 3.617, 17.308], [2.879, 10.112, 16.847], [4.63, 7.095, 19.435], [9.933, 5.343, 21.385], [4.63, 3.595, 19.436], [1.91, 3.596, 19.623], [9.933, 8.84, 21.387], [3.876, 1.835, 15.411], [0.566, 8.848, 17.643], [3.339, 8.352, 11.986], [3.294, 9.536, 14.433], [6.96, 8.879, 16.16], [3.294, 1.944, 17.82], [7.159, 7.098, 19.635], [7.924, 1.81, 14.827], [4.708, 0.716, 14.021], [1.318, 1.713, 12.994], [0.606, 0.149, 15.74], [6.49, 1.491, 13.504], [4.183, 4.666, 15.536], [7.366, 9.935, 12.63], [5.893, 5.567, 15.82], [7.242, 3.53, 15.546], [5.714, 5.04, 12.212], [3.835, 0.597, 12.191], [1.49, 8.853, 12.458]]}, "run_times": ["melt and quench of 2 cells with the learned potential PET-MAD, 64 runs (150 atoms): 2,123 to 4,184 s each on 4 vCPUs (AMD EPYC, Intel Xeon).", "r²SCAN relaxation, 127 runs (150 atoms): 63 to 584 s each on 16 vCPUs (AMD EPYC, Intel Xeon).", "HSE06 single point, 4 runs (150 atoms): 293 to 664 s each on 16 vCPUs (AMD EPYC)."]}